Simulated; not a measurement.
{"formula": "Ba2YGaS5", "space_group": "P-1", "property": "electric field gradients and quadrupole couplings", "method": {"name": "r²SCAN+rVV10", "program": "dft", "known_error": "In our tests on 74 crystals, 83 quadrupole couplings of various elements lay typically 10% from the measured ones, and within 25% four times in five, though small ones can be far off."}, "notes": ["The gradients are for atoms at rest. Vzz is the tensor's principal value of largest size. A coupling is the size of eQVzz/h, for the isotope's tabulated quadrupole moment Q (Stone, IAEA, INDC(NDS)-0833, 2021). A site's number counts its element's sites in the structure's order.", "The remaining notes are on the crystal's structure and ground state.", "The gap in r²SCAN+rVV10 is typically 20 to 30% too narrow, by our tests."], "caution": "Some of these results are doubtful; see the notes after them.", "structure": {"cell": {"a": 7.045, "b": 8.379, "c": 9.061, "alpha": 103.61, "beta": 103.15, "gamma": 107.5}, "sites": [["Ba", "2i", 0.1306, 0.4755, 0.2878], ["Ba", "2i", 0.1659, 0.9916, 0.2967], ["Y", "2i", 0.4964, 0.2293, 0.9976], ["Ga", "2i", 0.3047, 0.3712, 0.6876], ["S", "2i", -0.0052, 0.2429, 0.4949], ["S", "2i", 0.209, 0.9119, 0.9469], ["S", "2i", 0.2153, 0.4079, 0.9239], ["S", "2i", 0.4819, 0.6478, 0.6893], ["S", "2i", 0.4876, 0.1892, 0.6866]], "relaxed_in": "r²SCAN+rVV10", "starting_structure": "a guess, made by putting other elements into another crystal's structure, and relaxing or resizing it with learned potentials"}, "values": {"sites": {"Ba1": {"Vzz_1e21_V_per_m2": 3.91, "asymmetry": 0.94, "isotope": "137Ba", "quadrupole_coupling_size_MHz": 22.3, "highest_NQR_line_MHz": 12.7}, "Ba2": {"Vzz_1e21_V_per_m2": -8.72, "asymmetry": 0.5, "isotope": "137Ba", "quadrupole_coupling_size_MHz": 49.7, "highest_NQR_line_MHz": 25.9}, "Y": {"Vzz_1e21_V_per_m2": 2.95, "asymmetry": 0.57}, "Ga": {"Vzz_1e21_V_per_m2": 4.53, "asymmetry": 0.88, "Vzz_axis": "towards a neighbouring S", "isotope": "69Ga", "quadrupole_coupling_size_MHz": 18.7, "highest_NQR_line_MHz": 10.5}, "S1": {"Vzz_1e21_V_per_m2": 9.64, "asymmetry": 0.16, "isotope": "33S", "quadrupole_coupling_size_MHz": 16.2, "highest_NQR_line_MHz": 8.12}, "S2": {"Vzz_1e21_V_per_m2": -1.62, "asymmetry": 0.61, "isotope": "33S", "quadrupole_coupling_size_MHz": 2.72, "highest_NQR_line_MHz": 1.44}, "S3": {"Vzz_1e21_V_per_m2": 6.48, "asymmetry": 0.5, "isotope": "33S", "quadrupole_coupling_size_MHz": 10.9, "highest_NQR_line_MHz": 5.66}, "S4": {"Vzz_1e21_V_per_m2": 8.99, "asymmetry": 0.06, "isotope": "33S", "quadrupole_coupling_size_MHz": 15.1, "highest_NQR_line_MHz": 7.55}, "S5": {"Vzz_1e21_V_per_m2": 9.18, "asymmetry": 0.18, "isotope": "33S", "quadrupole_coupling_size_MHz": 15.4, "highest_NQR_line_MHz": 7.74}}}, "ground_state": {"method": "r²SCAN+rVV10", "program": "dft", "energy_above_hull_meV_per_atom": 0, "magnetic_order": "none"}, "notes_on_the_results": {"notes": ["By Löwdin's projections, Ga's p orbital along the axis of Vzz holds 0.58 electrons, and the two across it 0.62 each on average. These counts move charge from anions to cations, so they compare only between sites with like neighbours, and to about 0.03 electron. In our tests an imbalance of under 0.2 electron followed the gradient poorly.", "Where the asymmetry is near 1, Vzz's sign and axis say little."]}, "run_times": {"this_property": ["r²SCAN+rVV10 single point with electric field gradients (18 atoms, 96 k-points): 18 s on 16 vCPUs (AMD EPYC).", "r²SCAN+rVV10 single point (18 atoms, 96 k-points): 25 s on 16 vCPUs (AMD EPYC).", "Together these used 11 vCPU-minutes."]}}